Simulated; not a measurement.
{"formula": "Sr2PrCu2GaO7", "space_group": "Ima2", "property": "magnetic ordering temperature, exchange couplings and magnons", "method": {"name": "r²SCAN linear response, with a classical Monte Carlo", "program": "Our DFT code and UppASD 6.0.2"}, "notes": ["These values belong to the calculated collinear order, which may well not be the real one, and another order would have others.", "The spins are turned slightly, with all the electrons free to relax, and the energy is mapped on E = −Σ J e·e over pairs of unit vectors, so a positive J favours parallel spins.", "The response leaves out the U with which the crystal was relaxed.", "The Curie–Weiss temperature is much rougher than an ordering temperature, and can have the wrong sign where couplings compete.", "A coupling's neighbours are the number of such pairs that an atom of its first site has, on average.", "With the same couplings, quantum spins S would have mean-field and Curie–Weiss temperatures (S + 1)/S times as large as these classical ones.", "The remaining notes are on the crystal's structure and ground state.", "Pr is calculated as trivalent, with its 4f electrons held in the core, so their moment and levels are left out. Its PAW file is pslibrary's, regenerated with an added f projector that was set by agreement with VASP.", "Pr's filled 4f level can really lie above the anions' bands, and narrow the gap greatly.", "In our tests on ten oxides and oxychlorides of divalent Cu, the gap in r²SCAN with a U missed measured ones by 0.4 eV on average, and was from 1.0 too narrow to 0.4 too wide.", "r²SCAN+U can choose the wrong magnetic order, or give one to a crystal that really has none."], "caution": "Some of these results are doubtful; see the notes after them.", "values": {"neel_temperature_without_4f_moments_K": 206, "mean_field_temperature_without_4f_moments_K": 367, "curie_weiss_temperature_without_4f_moments_K": -326, "model_keeps_the_order": true, "magnon_bandwidth_meV": 393, "fastest_magnon_speed_km_per_s": 130, "mean_spins_with_what_they_induce_μB": {"Cu": 0.66}, "chief_couplings": [{"pair": "Cu–Cu", "distance_Å": 3.59, "neighbours": 1, "spins": "opposed", "J_meV": -1.8}, {"pair": "Cu–Cu", "distance_Å": 3.89, "neighbours": 2, "spins": "opposed", "J_meV": -21.9}, {"pair": "Cu–Cu", "distance_Å": 3.91, "neighbours": 2, "spins": "opposed", "J_meV": -17.4}, {"pair": "Cu–Cu", "distance_Å": 5.46, "neighbours": 2, "spins": "parallel", "J_meV": 4.2}, {"pair": "Cu–Cu", "distance_Å": 5.57, "neighbours": 2, "spins": "parallel", "J_meV": 5.6}, {"pair": "Cu–Cu", "distance_Å": 7.8, "neighbours": 4, "spins": "parallel", "J_meV": -4.7}, {"pair": "Cu–Cu", "distance_Å": 8.81, "neighbours": 2, "spins": "opposed", "J_meV": -1.0}, {"pair": "Cu–Cu", "distance_Å": 8.81, "neighbours": 4, "spins": "opposed", "J_meV": 0.0}, {"pair": "Cu–Cu", "distance_Å": 10.91, "neighbours": 2, "spins": "parallel", "J_meV": 1.6}]}, "structure": {"cell": {"a": 22.993, "b": 5.569, "c": 5.456}, "sites": [["Sr", "8c", 0.1527, 0.0183, 0], ["Pr", "4a", 0, 0, 0.0039], ["Cu", "8c", 0.078, 0.5011, 0.0042], ["Ga", "4b", 0.25, 0.5711, 0.9659], ["O", "4b", 0.25, 0.6263, 0.6226], ["O", "8c", 0.0669, 0.248, 0.2528], ["O", "8c", 0.0696, 0.7505, 0.755], ["O", "8c", 0.1776, 0.0485, 0.5302]], "relaxed_in": "r²SCAN+U (U = 3 eV on Cu)", "starting_structure": "a calculated one from the Materials Project"}, "ground_state": {"method": "r²SCAN+U", "program": "our DFT code", "energy_above_hull_meV_per_atom": 0, "magnetic_order_without_4f_moments": "antiferromagnetic"}, "notes_on_the_results": {"notes": ["In this calculation it is an insulator. The 4f spins of Pr are left out, since those electrons are held in the core. So these results are for the other spins alone. In the real crystal the 4f spins couple to those, which can change the order, its temperature and its magnons, most where the other spins' own couplings are weak.", "All of one atom's couplings add up to: Cu +94.7 meV. In such a sum each counts as positive where it favours this order. The model fades them out between 7 and 14 Å, and each sum is of the faded ones, though the chief couplings are given whole. In the model, parallel spins lie 89 meV per spin above this order, with the structure held.", "This order isn't quite stable in the model, but cooling it in UppASD finds nothing that is lower by a thousandth of its energy.", "In one direction its order has next to no stiffness, since its layers or chains are hardly coupled or since couplings cancel, and a lone layer or chain of such spins never quite orders. So the Monte Carlo's figure is only an estimate: the temperature at which the order spreads across the finite sample that was simulated, or across one of its layers. Whether and where the real crystal orders would depend on its anisotropy and on quantum fluctuations, which are left out.", "The magnons are from linear spin-wave theory without anisotropy. The long waves' speed in the slowest direction couldn't be settled.", "The response is on a k-mesh of 72 points, with a smearing of 0.05 eV.", "On Cu, r²SCAN's magnons are probably too high, as Sr₂CuO₂Cl₂'s are by nearly half."]}, "run_times": {"this_property": ["Our DFT code, r²SCAN single point (26 atoms, 48 k-points, spin-polarised, light settings): 29 s on 16 vCPUs (AMD EPYC).", "Our DFT code, r²SCAN single point with exchange couplings (26 atoms, 72 k-points, spin-polarised): 3.9 min on 16 vCPUs (Intel Xeon).", "UppASD, classical Heisenberg Monte Carlo temperature scan with the model's ground state and spin waves (4 spins and 256 couplings per cell, supercells of some thousands of spins): 3.5 min on 2 vCPUs (AMD EPYC).", "Together these used 76 vCPU-minutes."]}}